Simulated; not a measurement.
{"formula": "Sr8Bi5As", "space_group": "I-4", "property": "orbital make-up of the electronic states", "method": {"name": "r²SCAN+rVV10, with Löwdin's projections of the states", "program": "our DFT code", "known_error": "In our tests on 61 crystals, our DFT code and VASP agreed within 0.05 eV on a centre and 1 point on a share nine times in ten, but another choice of orbitals often changes a share by 10 to 60% of itself, and typically moves a centre by 0.1 eV, or by 0.3 for an early metal's d and 0.7 for a metal's p."}, "notes": ["Our DFT code projects the states on free atoms' orbitals, made orthogonal by Löwdin's method, and our own script averages over energy, so counts and shares are approximate.", "A shell's centre is the mean energy of the middle 80% of its filled states, over all its element's atoms, and its marks are the means around their 10% and 90% points. Its count includes its share of the bonds, so a formally empty shell has one too.", "Energies are from the Fermi level, and states are counted down to −17 eV. A shell may have gaps between its marks, so its centre is a mean and needn't be a level. Weight in a distant band can pull a mark far out, and the centre too.", "Densities of states are of both spins, and are converged to about 5%, except beside narrow peaks and in dips. Those at the Fermi level are averaged over about 0.1 eV, so beside a steep edge they take in its tail.", "The rest of the states lies in shells that aren't named, such as most elements' outer s, or in no orbital, as between the atoms. Most metals' empty p shells aren't projected on, so their neighbours' counts and shares take in part of that weight.", "The empty d shell of Sr is projected on for the shares, and not for the counts.", "The d shell of Sr is wide enough to take in part of the neighbours' states, so its weight at the Fermi level can be too high.", "These states are calculated without spin–orbit coupling, which would split Bi 6p."], "caution": "The crystal's structure or ground state is in some doubt; see the notes after the results.", "values": {"filled_shells": {"Bi 6s": {"electrons_per_atom": 1.8, "centre_eV": -9.73, "lower_mark_eV": -10.0, "upper_mark_eV": -9.5}, "Bi 6p": {"electrons_per_atom": 4.7, "centre_eV": -1.08, "lower_mark_eV": -2.2, "upper_mark_eV": -0.2}, "As 4s": {"electrons_per_atom": 1.8, "centre_eV": -9.19, "lower_mark_eV": -9.2, "upper_mark_eV": -9.1}, "As 4p": {"electrons_per_atom": 4.9, "centre_eV": -1.07, "lower_mark_eV": -2.1, "upper_mark_eV": -0.4}}, "states_at_the_fermi_level_per_eV_per_atom": 0.75, "mean_states_per_eV_per_atom_in_ranges_from_the_fermi_level": {"−1.5 to 0 eV": 1.08, "−0.3 to 0 eV": 0.82, "0 to 0.3 eV": 0.41, "0 to 1.5 eV": 0.096}, "shares_at_the_fermi_level_percent": {"Bi 6p": 68, "Sr 4d": 25, "As 4p": 5, "the rest": 3}, "states_at_the_fermi_level_per_eV_per_atom_of_its_element": {"Sr 4d": 0.33, "Bi 6s": 0.007, "Bi 6p": 1.43, "As 4s": 0.006, "As 4p": 0.49}}, "structure": {"cell": {"a": 9.964, "c": 10.049}, "sites": [["Sr", "8g", 0.0696, 0.1912, 0.3018], ["Sr", "8g", 0.073, 0.3275, 0.9555], ["Bi", "2a", 0, 0, 0], ["Bi", "8g", 0.1223, 0.2512, 0.6289], ["As", "2c", 0, 0.5, 0.25]], "relaxed_in": "r²SCAN+rVV10", "starting_structure": "a calculated one from the Alexandria database"}, "ground_state": {"method": "r²SCAN+rVV10", "program": "our DFT code", "energy_above_hull_meV_per_atom": 35, "magnetic_order": "none"}, "notes_on_the_results": {"notes": ["Within 1.5 eV of the Fermi level the density of states, per eV and atom and averaged over about 0.1 eV, is highest (1.58) at −1.10 eV. It stays above half of that from −1.33 to −0.93 eV. Within 1.5 eV of the Fermi level it is lowest (0.000) at +1.30 eV.", "The remaining notes are on the crystal's structure and ground state.", "The ground state's Fermi level lies about 0.6 eV below a gap of about 1.3 eV, with 2 holes between them for every 14 atoms.", "Spin–orbit coupling takes the ground state's density of states at the Fermi level from 0.75 to 0.37 per eV per atom. So large a change may come from a sharp peak, and is then unreliable."]}, "run_times": {"this_property": ["Our DFT code, r²SCAN+rVV10 single point with density of states, 2 runs (14 atoms, 5×5×5 k-mesh, 10×10×10 k-mesh for the density of states): 1.8 to 2.0 min each on 16 vCPUs (AMD EPYC).", "Of these, the runs added for the analysis of the shells (methods run: r²SCAN+rVV10) used 28 vCPU-minutes.", "Of these, the runs added for the analysis of the Fermi level (methods run: r²SCAN+rVV10) used 32 vCPU-minutes.", "A calculation may also rest on runs that weren't added for it."]}}